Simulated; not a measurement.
{"formula": "Sc10Al3Sb3", "space_group": "P-62m", "property": "Mössbauer parameters", "of": {"nucleus": "121Sb"}, "method": {"name": "r²SCAN", "program": "dft", "known_error": "In our tests its isomer shifts missed 16 measured ones by 0.5 mm/s on average, and its quadrupole couplings missed 83 measured ones of various elements, three of them Sb's, by 10% in the median."}, "notes": ["The parameters are for atoms at rest. Velocities are for the γ ray of 37.13 keV. The coupling is eQVzz, for the ground level's tabulated quadrupole moment Q of −543 mb (Stone, IAEA, INDC(NDS)-0833, 2021).", "The hyperfine field rests on the calculated magnetic order, leaves out its orbital and dipolar parts, and isn't given as a value. At Sb in Pd₂MnSb it was 15% too large (Phys. Rev. C 13, OSTI 7362589).", "The isomer shift is against InSb, from the density at the nucleus by a straight line that is fitted to the measured shifts of 16 sites. In our tests that line put InSb itself at +0.47 mm/s, and not at zero. How well it ranks similar crystals hasn't been tested.", "Spin–orbit coupling is left out, which can move the gradients at and beside Sb. In our tests it moved some heavy elements' by next to nothing, and Bi's in Bi₂Se₃ by over half.", "The gradients are those of the magnetic state, whose order, uneven filling of the orbitals or slight distortion can give a site a gradient or an asymmetry that the structure's symmetry forbids."], "caution": "The crystal's structure or ground state is in some doubt; see the notes after the results.", "structure": {"cell": {"a": 8.3, "c": 6}, "sites": [["Sc", "3f", 0.2375, 0, 0], ["Sc", "3g", 0.7637, 0, 0.5], ["Sc", "4h", "1/3", "2/3", 0.2406], ["Al", "3f", 0.6053, 0, 0], ["Sb", "3g", 0.3979, 0, 0.5]], "relaxed_in": "r²SCAN", "starting_structure": "a guess, made by putting other elements into another crystal's structure, and relaxing or resizing it with learned potentials"}, "values": {"sites": {"Sb": {"isomer_shift_mm_per_s": 1.67, "quadrupole_coupling_mm_per_s": -4.9, "Vzz_1e21_V_per_m2": 11.2, "asymmetry": 0.03, "Vzz_axis": "along c", "contact_hyperfine_field_T": null}}}, "ground_state": {"method": "r²SCAN", "program": "dft", "energy_above_hull_meV_per_atom": 13, "magnetic_order": "ferromagnetic", "kind_of_order_is_decided_in_this_method": false}, "notes_on_the_results": {"notes": ["At Sb the calculation gives a contact hyperfine field of −2.3 T, counted as positive along the crystal's net spin moment.", "By Löwdin's projections, Sb's valence shell holds 1.54 s and 3.99 p electrons, of which the p orbital along the axis of Vzz holds 1.27 electrons, and the two across it 1.36 each on average. These counts move charge from anions to cations, so they compare only between sites with like neighbours, and to about 0.03 electron. In our tests an imbalance of under 0.2 electron followed the gradient poorly. In a few test crystals an s electron was worth about −19 mm/s of shift, and a p electron +1.", "The remaining notes are on the crystal's structure and ground state.", "The magnetic order is undecided, since the lowest states are too close to rank with confidence. DFT often gives a metal weak moments that the real one lacks, so this one's may not be real."]}, "run_times": {"this_property": ["r²SCAN single point with electric field gradients, 2 runs (16 atoms, spin-polarised): 61 s (324 k-points) and 97 s (704 k-points) on 16 vCPUs (AMD EPYC).", "r²SCAN single point (16 atoms, 324 k-points, spin-polarised): 60 s on 16 vCPUs (AMD EPYC).", "Together these used 58 vCPU-minutes."]}}